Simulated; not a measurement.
{"step": "CHNCC* → CCNC* + H*", "face": "CoAl(110)", "about": "Part of a network of reactions for the thermal atomic layer deposition of CoAl on itself. The slab was cut from the crystal at rev-vdW-DF2's lattice (a = 2.839 Å), and is 6.2 Å thick, with its lowest 50% of atoms held and Al and Co outermost. It's the face that NiAl and RhAl have lowest in rev-vdW-DF2, and its surface energy is 5% above that of CoAl's own lowest, (210), at the middle of the film's range of chemical potentials. In rev-vdW-DF2's tests of this slab with Cl, CO and an adatom, a finer k-mesh than the energies' moved an energy of adsorption by up to 0.02 eV (0.8%), a wider cell (where the site was the same) by 0.006 eV (0.3%), and more held layers by 0.04 eV (1.9%), where the percentages are of those energies' mean size. The clean slab has no moment in rev-vdW-DF2, but r²SCAN+rVV10 has a magnetic state that is 41 meV an atom lower, which isn't used.", "method": "Plane-wave PAW DFT in our DFT code. rev-vdW-DF2 made the structures and vibrations, from starts that learned potentials proposed, and r²SCAN+rVV10, optB88-vdW and RPBE are single points on those structures. optB88-vdW is close kin to rev-vdW-DF2, so their agreement shows little, and RPBE has no dispersion, so it binds large fragments too weakly. A star marks what is adsorbed. Each fragment is alone in its cell on a clean face, where a film that grows is crowded and rough. Energies are electronic, with no zero-point energy unless they say so. The slab is Al32Co32, with its lowest 32 atoms held, in a cell of 0.91 nm² by 22.5 Å, with a dipole correction. Its k-mesh is 2×2 shifted for structures and 3×3 shifted for energies, which are extrapolated from a Gaussian smearing of 0.2 eV. Each energy had a search for lower electronic states. rev-vdW-DF2's also tested for a magnet, and the other methods have spin only where it found one. Wavenumbers are with the slab held still, so by the reduced mass the stretch of a bond to one of its atoms is too low, by up to about half where that atom is much the lighter. Reactants and products are each at their lowest found, and apart, from runs that aren't among those timed here. Atoms count as bonded within 1.22 times the sum of their covalent radii plus 0.1 Å, and hollows of different stacking aren't told apart.", "search": "The learned potential PET-MAD began 18 scans and 40 guesses with the bonds half made, and refined the lowest, which it also tried at 24 other places. Another learned potential climbed from 32 copies of the lowest tops. DFT tried 2 of the lowest paths, and a lower one may exist. Moves between sites and conformers are taken to be faster than the step. One calculator jumped between all these structures, which is the likely cause of any warning on its trajectory's energy.", "known_errors": ["Against 15 barriers of small molecules on Ru, Rh, Ir and NiAl, derived from measurements (three are those of functionals that match molecular beams, one of them RPBE), the mean absolute error was 0.41 eV (46% of the mean size) in rev-vdW-DF2, 0.50 (55%) in r²SCAN+rVV10, 0.35 (39%) in optB88-vdW and 0.16 (18%) in RPBE. On average rev-vdW-DF2 put the 7 from the gas 0.56 eV (77%) too low, the 5 splittings on the surface 0.29 eV (31%) too low and the 3 recombinations 0.28 eV (22%) too high. In rev-vdW-DF2, 29 differences between them of over 0.2 eV (0.87 on average) were 58% off, and 86% had the right sign. So rev-vdW-DF2 missed our pass mark (0.2 eV and 25%, with differences under 50% off and 85% right in sign). RPBE met it. Trends between faces are barely tested. No measured case had a halogen, a precursor or a large ligand, or was on Mo or a silicide.", "A random 162 steps were searched again on PET-MAD alone, about three times as hard and from another seed. In rev-vdW-DF2 its top was over 0.1 eV lower (about 14% of a typical barrier) in 24, and that much higher in 11. Only 10 of the lower ones were converged saddles that lead to the products, and those were at most 0.5 eV lower.", "As a test of the program alone, VASP made r²SCAN+rVV10 single points on the same structures for 1099 steps of smaller fragments without spin. Its barriers differed from our DFT code's by a mean 0.004 eV (0.6% of their mean size), and by at most 0.03."], "outcome": "The top is a saddle that was converged on DFT's forces, with a negative curvature along its mode. DFT relaxations from its two sides gave the structures before and after it. Those could stop at 0.05 eV/Å, so either may be a shelf and no true minimum.", "top_above_the_reactants_eV": {"rev-vdW-DF2": 0.55, "r²SCAN+rVV10": 0.56, "optB88-vdW": 0.63, "RPBE": 0.52, "range": "0.11 eV, 19% of their mean size (0.08 eV without RPBE)"}, "reaction_energy_eV": {"rev-vdW-DF2": -0.19, "r²SCAN+rVV10": -0.25, "optB88-vdW": -0.11, "RPBE": -0.15, "range": "0.14 eV, 80% of their mean size (0.14 eV without RPBE)", "signs": "agree"}, "rates": {"about": "By transition-state theory, at kT/h over the highest in free energy of the top and the two sides, with no tunnelling, diffusion or count of equivalent paths. Where two fragments meet, a constant is per site, and is to be multiplied by both coverages. The adsorbate's atoms vibrate harmonically on a rigid slab, with imaginary modes and those under 50 cm⁻¹ raised to that, which understates the entropy of what is loosely bound.", "°C": [200, 300, 400], "forward": {"rev-vdW-DF2_zero_point_change_to_the_top_eV": -0.17, "rev-vdW-DF2_prefactor_over_the_top_at_300_°C_per_s": "2.8e+13", "log10_rate_constant_per_s": {"rev-vdW-DF2": [9.3, 10.1, 10.7], "r²SCAN+rVV10": [9.1, 10.0, 10.6], "optB88-vdW": [8.3, 9.3, 10.0], "RPBE": [9.6, 10.3, 10.9], "range": [1.3, 1.0, 0.9], "range_without_RPBE": [1.0, 0.8, 0.7]}}, "backward": {"rev-vdW-DF2_zero_point_change_to_the_top_eV": 0.0, "rev-vdW-DF2_prefactor_over_the_top_at_300_°C_per_s": "6.0e+12", "log10_rate_constant_per_s": {"rev-vdW-DF2": [4.9, 6.3, 7.3], "r²SCAN+rVV10": [4.1, 5.6, 6.7], "optB88-vdW": [4.8, 6.2, 7.2], "RPBE": [5.6, 6.9, 7.8], "range": [1.5, 1.3, 1.1], "range_without_RPBE": [0.8, 0.7, 0.6]}}}, "in_rev-vdW-DF2": {"apart": {"CHNCC*": "C to 1 Al and 2 Co; C to 1 Al and 1 Co (×2)", "CCNC*": "C to 1 Al and 2 Co (×2); C to 1 Co", "H*": "H to 2 Co"}, "along_the_path": {"before": {"eV_against_the_top_on_the_structures_mesh": -0.04, "parting_C4–H5_Å": 1.25, "bonded": "C to 1 Al and 2 Co (×2); C to 1 Co; H to 1 Co"}, "top": {"eV_against_the_top_on_the_structures_mesh": 0.0, "parting_C4–H5_Å": 1.52, "bonded": "C to 1 Al and 2 Co (×2); C to 1 Co; H to 1 Co"}, "after": {"eV_against_the_top_on_the_structures_mesh": -0.57, "parting_C4–H5_Å": 2.75, "bonded": "C to 1 Al and 2 Co (×2); C to 1 Co; H to 2 Co"}}, "at_the_top": {"bonds_to_the_slab_Å": {"C1–Co(s)": [1.87, 2.15], "C1–Al(s)": [2.24], "C2–Co(s)": [2.14], "C4–Co(s)": [1.8, 2.01], "C4–Al(s)": [2.36], "H5–Co(s)": [1.52]}, "own_bonds_Å": {"C1–C2": 1.29, "C2–N3": 1.34, "N3–C4": 1.34}, "bader_charge_e": -1.62, "bader_charges_e": {"C1": -0.58, "C2": 0.11, "N3": -0.97, "C4": -0.15, "H5": -0.03}, "work_function_eV": {"clean": 5.0, "with_it": 5.24}, "d_band_centre_of_the_bonded_atoms_when_clean_eV": -0.72, "moment_of_the_cell_μB": 0.43, "largest_move_of_a_slab_atom_Å": 0.21, "wavenumbers_cm-1": "589i 92 201 264 275 327 358 408 436 483 582 1008 1282 1767 1911", "structure_Å": "C1 0.00 0.00 1.28; C2 -0.67 -0.90 1.91; N3 -1.43 -1.88 2.43; C4 -1.69 -2.47 1.26; H5 -2.36 -3.82 1.50; Al(s) -1.57 1.00 0.04; Co(s) 0.90 0.87 -0.11; Co(s) -0.69 -1.45 -0.16; Al(s) -3.25 -1.28 -0.05; Co(s) -2.29 -3.60 -0.01"}}, "doubts": ["Some of these results are doubtful; see the notes after them."], "notes_on_the_results": {"doubts": ["The top has a moment, but r²SCAN+rVV10 would make the whole slab a magnet. So that method ran without spin, and its energy includes rev-vdW-DF2's change with spin, of -0.00 eV.", "The top had the program's warning on its electronic state: unconfirmed state."]}, "run_times": ["a search for a fragment's poses with the learned potential PET-MAD (69 atoms): 328 s on 16 vCPUs (AMD EPYC).", "a search for a step's saddles with the learned potential PET-MAD (69 atoms): 523 s on 16 vCPUs (Intel Xeon).", "rev-vdW-DF2 search for a saddle and its ends in our DFT code, with the learned potential PET-MAD choosing the steps (69 atoms): 385 s on 16 vCPUs (Intel Xeon).", "rev-vdW-DF2 relaxation of a slab in our DFT code (64 atoms): 17 s on 16 vCPUs (AMD EPYC).", "rev-vdW-DF2 single point on a slab in our DFT code, with a search for lower electronic states, 4 runs (64 to 69 atoms): 11 to 692 s each on 16 vCPUs (AMD EPYC, Intel Xeon).", "r²SCAN+rVV10 single point on a slab in our DFT code, with a search for lower electronic states, 2 runs (64 to 69 atoms): 62 to 91 s each on 16 vCPUs (AMD EPYC).", "optB88-vdW single point on a slab in our DFT code, with a search for lower electronic states, 2 runs (64 to 69 atoms): 23 to 1,009 s each on 16 vCPUs (AMD EPYC).", "RPBE single point on a slab in our DFT code, with a search for lower electronic states, 2 runs (64 to 69 atoms): 15 to 595 s each on 16 vCPUs (AMD EPYC).", "searches for saddles and their ends with a learned potential, and not DFT (69 atoms): 17 s on one shared H100.", "rev-vdW-DF2 force constants of an adsorbate by finite differences in our DFT code (69 atoms): 580 s on 16 vCPUs (Intel Xeon)."]}